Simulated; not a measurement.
{"series": "Core levels of the products of the adsorption of SiCl4 on the bare (100) faces of group IV", "what_changes": "the crystal", "about": "These values are gathered from the members' own records, and the series may have further members that aren't given here. A pair of members is compared in the methods that have both. The methods disagree on it if two put it in opposite orders, each by more than any stated margin, and it's otherwise too close to tell if one is within that margin. Signs are counted likewise. A percentage is null where the mean size is within the margin. Agreement between methods doesn't show that they're right.", "quantities": [{"quantity": "Si 2p3/2 binding energy from the clean face's vacuum level, in eV", "methods_and_checks": ["Plane-wave PAW DFT in VASP 6.6.1, as the difference of total energies with and without a core hole, corrected on a surface for the hole's periodic images. Each functional takes the same structure, which r²SCAN+rVV10 in our DFT code relaxed, mostly from a learned potential's proposal. Each element's binding energies are tied to one measured line, so the functionals' agreement on their size shows little, and it's their changes between members that test them. The runs have a frozen core, and on our test molecules r²SCAN's 2p shifts of Al, Si, P and S were on average 6 to 7% larger than all-electron PySCF's, by up to 0.6 eV, and some metals' were off by as large a share or more. A small shift whose initial- and final-state parts nearly cancel can be off by a larger one. A member with unlike atoms of an element gives the sort that its note names. Unless the quantity names an element, that atom can be of another element from one member to the next, as the one that binds comes first. Outside metals each face has its own zero, its vacuum level, so a change of binding energy between faces includes that of their potentials, and spectra wouldn't show it as it stands. Members can differ in their site and coverage, and their own records have the known errors."], "members": [{"member": "bare diamond(100), with symmetric dimers (2×1)", "note": "2p3/2 of Si in Cl3Si, bonded to 3 Cl, and to C of the surface; its sort is unchecked against measurements", "r²SCAN": 108.39, "HSE06": 108.47, "PBEsol": 108.23}, {"member": "bare Si(100), with buckled dimers (p(2×2))", "note": "2p3/2 of Si in Cl3Si, bonded to 3 Cl, and to Si of the surface; its sort is unchecked against measurements", "r²SCAN": 107.37, "HSE06": 107.45, "PBEsol": 107.17}, {"member": "bare Si₀.₅Ge₀.₅(100), with buckled dimers (p(2×2))", "note": "2p3/2 of Si in Cl3Si, bonded to 3 Cl, and to Ge of the surface; its sort is unchecked against measurements", "r²SCAN": 107.29, "HSE06": 107.35, "PBEsol": 107.08}, {"member": "bare Ge(100), with buckled dimers (p(2×2))", "note": "2p3/2 of Si in Cl3Si, bonded to 3 Cl, and to Ge of the surface; its sort is unchecked against measurements", "r²SCAN": 107.08, "HSE06": 107.14, "PBEsol": 106.89}], "agreement": {"margin": 0.1, "all methods": {"on_each_member's_sign": {"agree": 4, "disagree": 0}, "on_each_pair's_order": {"agree": 5, "disagree": 0, "too_close_to_tell": 1}}, "HSE06 against r²SCAN": {"on_each_member's_sign": {"agree": 4, "disagree": 0}, "on_each_pair's_order": {"agree": 5, "disagree": 0, "too_close_to_tell": 1}, "mean_difference": 0.07, "mean_absolute_difference_as_percent_of_the_mean_size": 0.1, "mean_absolute_difference_in_changes_between_members_as_percent_of_their_mean_size": 2.0}, "PBEsol against r²SCAN": {"on_each_member's_sign": {"agree": 4, "disagree": 0}, "on_each_pair's_order": {"agree": 5, "disagree": 0, "too_close_to_tell": 1}, "mean_difference": -0.19, "mean_absolute_difference_as_percent_of_the_mean_size": 0.2, "mean_absolute_difference_in_changes_between_members_as_percent_of_their_mean_size": 4.0}}}, {"quantity": "shift from free SiCl4's Si bonded to 4 Cl, in eV", "methods_and_checks": ["Plane-wave PAW DFT in VASP 6.6.1, as the difference of total energies with and without a core hole, corrected on a surface for the hole's periodic images. Each functional takes the same structure, which r²SCAN+rVV10 in our DFT code relaxed, mostly from a learned potential's proposal. Each element's binding energies are tied to one measured line, so the functionals' agreement on their size shows little, and it's their changes between members that test them. The runs have a frozen core, and on our test molecules r²SCAN's 2p shifts of Al, Si, P and S were on average 6 to 7% larger than all-electron PySCF's, by up to 0.6 eV, and some metals' were off by as large a share or more. A small shift whose initial- and final-state parts nearly cancel can be off by a larger one. A member with unlike atoms of an element gives the sort that its note names. Unless the quantity names an element, that atom can be of another element from one member to the next, as the one that binds comes first. Outside metals each face has its own zero, its vacuum level, so a change of binding energy between faces includes that of their potentials, and spectra wouldn't show it as it stands. Members can differ in their site and coverage, and their own records have the known errors."], "members": [{"member": "bare diamond(100), with symmetric dimers (2×1)", "note": "2p3/2 of Si in Cl3Si, bonded to 3 Cl, and to C of the surface; counted from free SiCl4's Si bonded to 4 Cl; its sort is unchecked against measurements", "r²SCAN": -1.81, "HSE06": -1.81, "PBEsol": -1.75}, {"member": "bare Si(100), with buckled dimers (p(2×2))", "note": "2p3/2 of Si in Cl3Si, bonded to 3 Cl, and to Si of the surface; counted from free SiCl4's Si bonded to 4 Cl; its sort is unchecked against measurements", "r²SCAN": -2.83, "HSE06": -2.83, "PBEsol": -2.82}, {"member": "bare Si₀.₅Ge₀.₅(100), with buckled dimers (p(2×2))", "note": "2p3/2 of Si in Cl3Si, bonded to 3 Cl, and to Ge of the surface; counted from free SiCl4's Si bonded to 4 Cl; its sort is unchecked against measurements", "r²SCAN": -2.91, "HSE06": -2.93, "PBEsol": -2.91}, {"member": "bare Ge(100), with buckled dimers (p(2×2))", "note": "2p3/2 of Si in Cl3Si, bonded to 3 Cl, and to Ge of the surface; counted from free SiCl4's Si bonded to 4 Cl; its sort is unchecked against measurements", "r²SCAN": -3.12, "HSE06": -3.13, "PBEsol": -3.1}], "agreement": {"margin": 0.1, "all methods": {"on_each_member's_sign": {"agree": 4, "disagree": 0}, "on_each_pair's_order": {"agree": 5, "disagree": 0, "too_close_to_tell": 1}}, "HSE06 against r²SCAN": {"on_each_member's_sign": {"agree": 4, "disagree": 0}, "on_each_pair's_order": {"agree": 5, "disagree": 0, "too_close_to_tell": 1}, "mean_difference": -0.0075, "mean_absolute_difference_as_percent_of_the_mean_size": 0.3, "mean_absolute_difference_in_changes_between_members_as_percent_of_their_mean_size": 1.7}, "PBEsol against r²SCAN": {"on_each_member's_sign": {"agree": 4, "disagree": 0}, "on_each_pair's_order": {"agree": 5, "disagree": 0, "too_close_to_tell": 1}, "mean_difference": 0.0225, "mean_absolute_difference_as_percent_of_the_mean_size": 0.8, "mean_absolute_difference_in_changes_between_members_as_percent_of_their_mean_size": 4.7}}}, {"quantity": "Cl 2p3/2 binding energy from the clean face's vacuum level, in eV", "methods_and_checks": ["Plane-wave PAW DFT in VASP 6.6.1, as the difference of total energies with and without a core hole, corrected on a surface for the hole's periodic images. Each functional takes the same structure, which r²SCAN+rVV10 in our DFT code relaxed, mostly from a learned potential's proposal. Each element's binding energies are tied to one measured line, so the functionals' agreement on their size shows little, and it's their changes between members that test them. The runs have a frozen core, and on our test molecules r²SCAN's 2p shifts of Al, Si, P and S were on average 6 to 7% larger than all-electron PySCF's, by up to 0.6 eV, and some metals' were off by as large a share or more. A small shift whose initial- and final-state parts nearly cancel can be off by a larger one. A member with unlike atoms of an element gives the sort that its note names. Unless the quantity names an element, that atom can be of another element from one member to the next, as the one that binds comes first. Outside metals each face has its own zero, its vacuum level, so a change of binding energy between faces includes that of their potentials, and spectra wouldn't show it as it stands. Members can differ in their site and coverage, and their own records have the known errors."], "members": [{"member": "bare diamond(100), with symmetric dimers (2×1)", "note": "2p3/2 of Cl, bonded to C of the surface; its sort is unchecked against measurements", "r²SCAN": 205.04, "HSE06": 205.07, "PBEsol": 205.09}, {"member": "bare Si(100), with buckled dimers (p(2×2))", "note": "2p3/2 of Cl, bonded to Si of the surface; its sort is unchecked against measurements", "r²SCAN": 203.99, "HSE06": 203.93, "PBEsol": 203.93}, {"member": "bare Si₀.₅Ge₀.₅(100), with buckled dimers (p(2×2))", "note": "2p3/2 of Cl, bonded to Si of the surface; its sort is unchecked against measurements", "r²SCAN": 203.88, "HSE06": 203.81, "PBEsol": 203.81}, {"member": "bare Ge(100), with buckled dimers (p(2×2))", "note": "2p3/2 of Cl, bonded to Ge of the surface; its sort is unchecked against measurements", "r²SCAN": 203.08, "HSE06": 203.03, "PBEsol": 203.05}], "agreement": {"margin": 0.1, "all methods": {"on_each_member's_sign": {"agree": 4, "disagree": 0}, "on_each_pair's_order": {"agree": 6, "disagree": 0}}, "HSE06 against r²SCAN": {"on_each_member's_sign": {"agree": 4, "disagree": 0}, "on_each_pair's_order": {"agree": 6, "disagree": 0}, "mean_difference": -0.0375, "mean_absolute_difference_as_percent_of_the_mean_size": 0.0, "mean_absolute_difference_in_changes_between_members_as_percent_of_their_mean_size": 5.2}, "PBEsol against r²SCAN": {"on_each_member's_sign": {"agree": 4, "disagree": 0}, "on_each_pair's_order": {"agree": 6, "disagree": 0}, "mean_difference": -0.0275, "mean_absolute_difference_as_percent_of_the_mean_size": 0.0, "mean_absolute_difference_in_changes_between_members_as_percent_of_their_mean_size": 6.5}}}, {"quantity": "shift from free SiCl4's Cl bonded to Si, in eV", "methods_and_checks": ["Plane-wave PAW DFT in VASP 6.6.1, as the difference of total energies with and without a core hole, corrected on a surface for the hole's periodic images. Each functional takes the same structure, which r²SCAN+rVV10 in our DFT code relaxed, mostly from a learned potential's proposal. Each element's binding energies are tied to one measured line, so the functionals' agreement on their size shows little, and it's their changes between members that test them. The runs have a frozen core, and on our test molecules r²SCAN's 2p shifts of Al, Si, P and S were on average 6 to 7% larger than all-electron PySCF's, by up to 0.6 eV, and some metals' were off by as large a share or more. A small shift whose initial- and final-state parts nearly cancel can be off by a larger one. A member with unlike atoms of an element gives the sort that its note names. Unless the quantity names an element, that atom can be of another element from one member to the next, as the one that binds comes first. Outside metals each face has its own zero, its vacuum level, so a change of binding energy between faces includes that of their potentials, and spectra wouldn't show it as it stands. Members can differ in their site and coverage, and their own records have the known errors."], "members": [{"member": "bare diamond(100), with symmetric dimers (2×1)", "note": "2p3/2 of Cl, bonded to C of the surface; counted from free SiCl4's Cl bonded to Si; its sort is unchecked against measurements", "r²SCAN": -1.67, "HSE06": -1.65, "PBEsol": -1.61}, {"member": "bare Si(100), with buckled dimers (p(2×2))", "note": "2p3/2 of Cl, bonded to Si of the surface; counted from free SiCl4's Cl bonded to Si; its sort is unchecked against measurements", "r²SCAN": -2.72, "HSE06": -2.79, "PBEsol": -2.77}, {"member": "bare Si₀.₅Ge₀.₅(100), with buckled dimers (p(2×2))", "note": "2p3/2 of Cl, bonded to Si of the surface; counted from free SiCl4's Cl bonded to Si; its sort is unchecked against measurements", "r²SCAN": -2.83, "HSE06": -2.91, "PBEsol": -2.88}, {"member": "bare Ge(100), with buckled dimers (p(2×2))", "note": "2p3/2 of Cl, bonded to Ge of the surface; counted from free SiCl4's Cl bonded to Si; its sort is unchecked against measurements", "r²SCAN": -3.64, "HSE06": -3.69, "PBEsol": -3.64}], "agreement": {"margin": 0.1, "all methods": {"on_each_member's_sign": {"agree": 4, "disagree": 0}, "on_each_pair's_order": {"agree": 6, "disagree": 0}}, "HSE06 against r²SCAN": {"on_each_member's_sign": {"agree": 4, "disagree": 0}, "on_each_pair's_order": {"agree": 6, "disagree": 0}, "mean_difference": -0.045, "mean_absolute_difference_as_percent_of_the_mean_size": 2.0, "mean_absolute_difference_in_changes_between_members_as_percent_of_their_mean_size": 5.3}, "PBEsol against r²SCAN": {"on_each_member's_sign": {"agree": 4, "disagree": 0}, "on_each_pair's_order": {"agree": 6, "disagree": 0}, "mean_difference": -0.01, "mean_absolute_difference_as_percent_of_the_mean_size": 1.5, "mean_absolute_difference_in_changes_between_members_as_percent_of_their_mean_size": 6.3}}}, {"quantity": "shift from the substrate's own line, of a surface atom that the species has changed, in eV", "methods_and_checks": ["Plane-wave PAW DFT in VASP 6.6.1, as the difference of total energies with and without a core hole, corrected on a surface for the hole's periodic images. Each functional takes the same structure, which r²SCAN+rVV10 in our DFT code relaxed, mostly from a learned potential's proposal. Each element's binding energies are tied to one measured line, so the functionals' agreement on their size shows little, and it's their changes between members that test them. The runs have a frozen core, and on our test molecules r²SCAN's 2p shifts of Al, Si, P and S were on average 6 to 7% larger than all-electron PySCF's, by up to 0.6 eV, and some metals' were off by as large a share or more. A small shift whose initial- and final-state parts nearly cancel can be off by a larger one. A member with unlike atoms of an element gives the sort that its note names. Unless the quantity names an element, that atom can be of another element from one member to the next, as the one that binds comes first. Outside metals each face has its own zero, its vacuum level, so a change of binding energy between faces includes that of their potentials, and spectra wouldn't show it as it stands. Members can differ in their site and coverage, and their own records have the known errors."], "members": [{"member": "bare diamond(100), with symmetric dimers (2×1)", "note": "1s of surface C bonded to 3 C, and to Cl of the species; its sort is unchecked against measurements", "r²SCAN": 1.01, "HSE06": 1.09, "PBEsol": 0.96}, {"member": "bare Si(100), with buckled dimers (p(2×2))", "note": "2p3/2 of surface Si bonded to 3 Si, and to Cl of the species; its sort is unchecked against measurements", "r²SCAN": 0.87, "HSE06": 0.88, "PBEsol": 0.78}, {"member": "bare Si₀.₅Ge₀.₅(100), with buckled dimers (p(2×2))", "note": "3d5/2 of surface Ge bonded to 3 Si, and to Si of the species; its sort is unchecked against measurements", "r²SCAN": 0.2, "HSE06": 0.24, "PBEsol": 0.19}, {"member": "bare Ge(100), with buckled dimers (p(2×2))", "note": "3d5/2 of surface Ge bonded to 3 Ge, and to Cl of the species; its sort is unchecked against measurements", "r²SCAN": 0.49, "HSE06": 0.52, "PBEsol": 0.44}], "agreement": {"margin": 0.1, "all methods": {"on_each_member's_sign": {"agree": 4, "disagree": 0}, "on_each_pair's_order": {"agree": 6, "disagree": 0}}, "HSE06 against r²SCAN": {"on_each_member's_sign": {"agree": 4, "disagree": 0}, "on_each_pair's_order": {"agree": 6, "disagree": 0}, "mean_difference": 0.04, "mean_absolute_difference_as_percent_of_the_mean_size": 6.2, "mean_absolute_difference_in_changes_between_members_as_percent_of_their_mean_size": 7.8}, "PBEsol against r²SCAN": {"on_each_member's_sign": {"agree": 4, "disagree": 0}, "on_each_pair's_order": {"agree": 6, "disagree": 0}, "mean_difference": -0.05, "mean_absolute_difference_as_percent_of_the_mean_size": 7.8, "mean_absolute_difference_in_changes_between_members_as_percent_of_their_mean_size": 8.5}}}]}